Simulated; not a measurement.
{"formula": "Ba2Mn2O5", "space_group": "Imma", "property": "phonon spectrum", "method": {"name": "harmonic phonons by finite displacements in r²SCAN+U", "program": "The DFT code for the forces and phonopy 4.13 for the interpolation, with our own scripts for the force constants and sums", "known_error": "In our tests on crystals that r²SCAN makes magnetic metals, the highest optical frequency at Γ, without any longitudinal shift, was typically 4% from the measured one and at worst 19% (12 crystals), but it gave a stable ferromagnet (hcp Co) a large imaginary mode in two programs."}, "notes": ["The force constants are from frozen waves at 5 distinct wavevectors, on a superlattice that is at least 11 Å across. The softest waves were calculated again with more k-points.", "Its magnetic state has less symmetry than its space group, as has any distortion that comes with it, which can split modes, and where it makes two kinds of one named point, the softer is listed.", "The electrons are smeared by 0.15 eV, which weakens any anomaly that comes from the Fermi surface.", "The sums over the modes are given whether or not the crystal survives to each temperature, and leave out anharmonicity, thermal expansion, the electrons' part and the spins' part.", "The k-points can move a metal's low modes far: in our tests a denser mesh raised one by half in one metal, and made a large imaginary one real in another.", "An instability that the Fermi surface causes between the calculated wavevectors could be missed, as could a weak one to a uniform strain.", "The Debye temperature is that of a Debye spectrum with the same mean frequency, and can lie far from the usual one, which rests on the sound waves.", "Wavevectors q are in the reciprocal axes of the conventional cell. After ≡ comes the shortest equivalent one.", "The remaining notes are on the crystal's structure and ground state.", "r²SCAN+U can choose the wrong magnetic order, or give one to a crystal that really has none."], "caution": "Some of these results are doubtful; see the notes after them.", "structure": {"cell": {"a": 5.744, "b": 16.136, "c": 5.746}, "sites": [["Ba", "8h", 0, 0.1158, 0.4947], ["Mn", "4a", 0, 0, 0], ["Mn", "4e", 0, 0.25, 0.0416], ["O", "4c", 0.25, 0.25, 0.25], ["O", "8g", 0.25, 0.0045, 0.25], ["O", "8h", 0, 0.1387, 0.9593]], "relaxed_in": "r²SCAN+U (U = 1.7 eV on Mn)", "starting_structure": "a calculated one from the Materials Project"}, "values": {"has_imaginary_modes": null, "highest_frequency_cm-1": 602, "optical_frequencies_at_gamma_cm-1": [36, 58, 76, 90, 104, 110, 114, 116, 117, 122, 125, 139, 141, 145, 153, 162, 167, 167, 177, 178, 204, 218, 223, 228, 234, 254, 256, 262, 266, 279, 294, 302, 307, 312, 314, 321, 321, 329, 329, 331, 350, 372, 425, 429, 434, 455, 481, 532, 537, 565, 602], "frequencies_at_zone_boundary_cm-1": {"q = (0, 0, 1) ≡ (0, 1, 0)": [47, 49, 53, 56, 75, 79, 90, 98, 108, 113, 116, 126, 130, 133, 145, 145, 148, 154, 161, 165, 166, 175, 190, 195, 223, 223, 231, 234, 244, 248, 255, 265, 271, 289, 293, 294, 320, 321, 321, 321, 321, 341, 346, 351, 404, 429, 430, 432, 438, 481, 550, 556, 557, 572], "q = (0, 1/2, 1/2)": [60, 62, 72, 74, 80, 84, 99, 100, 104, 105, 106, 115, 120, 127, 138, 139, 153, 156, 170, 179, 186, 195, 213, 220, 224, 228, 242, 245, 252, 256, 263, 281, 283, 300, 301, 302, 305, 309, 310, 336, 336, 340, 344, 347, 371, 377, 413, 420, 473, 498, 541, 551, 569, 573], "q = (1/2, 0, 1/2)": [73, 84, 88, 89, 90, 90, 91, 99, 100, 110, 113, 124, 130, 131, 136, 143, 166, 175, 180, 188, 190, 193, 202, 204, 209, 219, 240, 247, 250, 260, 260, 266, 267, 276, 284, 312, 313, 314, 327, 329, 329, 343, 369, 385, 402, 405, 416, 421, 447, 469, 542, 558, 566, 576], "q = (1/2, 1/2, 0)": [76, 76, 77, 77, 81, 81, 105, 105, 108, 108, 120, 120, 135, 135, 142, 142, 169, 169, 171, 171, 191, 191, 207, 207, 220, 220, 227, 227, 260, 260, 275, 275, 289, 289, 299, 299, 316, 316, 320, 320, 338, 338, 343, 343, 372, 372, 417, 417, 462, 462, 557, 557, 572, 572]}, "dispersion_cm-1": {"(ζ, 0, 0)": {"ζ = 0": [0, 0, 0, 36, 58, 76, 90, 104, 110, 114, 116, 117, 122, 125, 139, 141, 145, 153, 162, 167, 167, 177, 178, 204, 218, 223, 228, 234, 254, 256, 262, 266, 279, 294, 302, 307, 312, 314, 321, 321, 329, 329, 331, 350, 372, 425, 429, 434, 455, 481, 532, 537, 565, 602], "ζ = 1/2*": [40, 72, 78, 79, 87, 89, 98, 105, 110, 111, 117, 124, 127, 139, 143, 157, 167, 168, 172, 177, 183, 193, 205, 207, 210, 225, 232, 234, 256, 262, 268, 268, 298, 299, 299, 301, 304, 304, 327, 330, 335, 337, 341, 350, 360, 378, 417, 417, 452, 477, 546, 562, 564, 582], "ζ = 1": [47, 49, 53, 56, 75, 79, 90, 98, 108, 113, 116, 126, 130, 133, 145, 145, 148, 154, 161, 165, 166, 175, 190, 195, 223, 223, 231, 234, 244, 248, 255, 265, 271, 289, 293, 294, 320, 321, 321, 321, 321, 341, 346, 351, 404, 429, 430, 432, 438, 481, 550, 556, 557, 572]}, "(0, ζ, 0)": {"ζ = 0": [0, 0, 0, 36, 58, 76, 90, 104, 110, 114, 116, 117, 122, 125, 139, 141, 145, 153, 162, 167, 167, 177, 178, 204, 218, 223, 228, 234, 254, 256, 262, 266, 279, 294, 302, 307, 312, 314, 321, 321, 329, 329, 331, 350, 372, 425, 429, 434, 455, 481, 532, 537, 565, 602], "ζ = 1/2*": [27, 32, 35, 58, 83, 85, 100, 101, 109, 114, 116, 120, 126, 127, 133, 140, 143, 155, 163, 164, 172, 173, 177, 196, 223, 224, 232, 240, 245, 252, 256, 266, 275, 292, 294, 299, 315, 319, 321, 321, 326, 336, 341, 350, 386, 426, 430, 435, 443, 481, 534, 549, 567, 586], "ζ = 1": [47, 49, 53, 56, 75, 79, 90, 98, 108, 113, 116, 126, 130, 133, 145, 145, 148, 154, 161, 165, 166, 175, 190, 195, 223, 223, 231, 234, 244, 248, 255, 265, 271, 289, 293, 294, 320, 321, 321, 321, 321, 341, 346, 351, 404, 429, 430, 432, 438, 481, 550, 556, 557, 572]}, "(0, 0, ζ)": {"ζ = 0": [0, 0, 0, 36, 58, 76, 90, 104, 110, 114, 116, 117, 122, 125, 139, 141, 145, 153, 162, 167, 167, 177, 178, 204, 218, 223, 228, 234, 254, 256, 262, 266, 279, 294, 302, 307, 312, 314, 321, 321, 329, 329, 331, 350, 372, 425, 429, 434, 455, 481, 532, 537, 565, 602], "ζ = 1/2*": [51, 61, 73, 74, 74, 85, 96, 102, 104, 105, 105, 113, 122, 128, 137, 139, 156, 162, 173, 174, 186, 201, 201, 219, 231, 237, 240, 241, 245, 262, 266, 281, 285, 286, 301, 301, 307, 312, 315, 335, 336, 341, 341, 347, 371, 376, 411, 422, 475, 498, 544, 545, 563, 580], "ζ = 1": [47, 49, 53, 56, 75, 79, 90, 98, 108, 113, 116, 126, 130, 133, 145, 145, 148, 154, 161, 165, 166, 175, 190, 195, 223, 223, 231, 234, 244, 248, 255, 265, 271, 289, 293, 294, 320, 321, 321, 321, 321, 341, 346, 351, 404, 429, 430, 432, 438, 481, 550, 556, 557, 572]}}, "density_of_states": {"bin_width_cm-1": 40, "percent_of_modes": [1, 5, 16, 10, 10, 9, 10, 11, 8, 5, 4, 3, 1, 4, 4, 0]}, "mean_frequency_cm-1": 253, "mean_frequency_by_element_cm-1": {"Ba": 111, "Mn": 251, "O": 310}, "debye_temperature_of_the_mean_frequency_K": 485, "widest_gap_cm-1": 34, "branch_groups": [{"branches": 50, "range_cm-1": [0, 498], "kinetic_energy_percent": {"O": 54, "Ba": 24, "Mn": 22}}, {"branches": 4, "range_cm-1": [532, 602], "kinetic_energy_percent": {"O": 78, "Mn": 22}}], "zero_point_energy_meV_per_atom": 47.0, "vibrational_free_energy_meV_per_atom": {"50 K": 47, "100 K": 44, "200 K": 31, "298 K": 8, "600 K": -102, "1000 K": -305}, "vibrational_entropy_J_per_K_mol_atoms": {"50 K": 2.3, "100 K": 7.6, "200 K": 18.1, "298 K": 26.2, "600 K": 42.3, "1000 K": 54.7}, "isochoric_heat_capacity_J_per_K_mol_atoms": {"50 K": 4.6, "100 K": 11.3, "200 K": 18.7, "298 K": 21.6, "600 K": 24.0, "1000 K": 24.6}, "isochoric_specific_heat_at_298_K_J_per_g_K": 0.418, "mean_on_site_force_constant_N_per_m": {"Ba": 115, "Mn": 255, "O": 106}, "rms_displacement_along_one_axis_at_298_K_Å": null, "rms_displacement_along_one_axis_at_0_K_Å": null, "rms_displacement_by_axis_at_298_K_Å": null}, "ground_state": {"method": "r²SCAN+U", "program": "dft", "energy_above_hull_meV_per_atom": 76, "magnetic_order": "ferromagnetic", "kind_of_order_is_decided_in_this_method": false}, "notes_on_the_results": {"notes": ["No mode is imaginary at the wavevectors that were calculated. Between them the interpolation dips to 28i cm⁻¹ in a few modes, which is probably its own error. Calculated directly at q = (1/3, 1, 0), where it gave 25i, the lowest mode is 14 cm⁻¹. The interpolation dips at q = (1/8, 3/4, 1/8) too, where there is no direct result.", "The mode of 36 cm⁻¹ at Γ is within the calculation's noise of zero, and so might be imaginary.", "The zone's boundary is listed only where a wave doubles the cell. The softest mode there has 66% of its kinetic energy on Ba, 18% on O and 16% on Mn, and moves the atoms mostly along c.", "The displacements are unsettled and may be far off, and the sums at 50 to 200 K are less sure than the rest, since they rest on the longest waves, which the interpolation makes too soft.", "It's calculated as a metal, without LO–TO splitting, so if the real crystal has a gap, the top of each band of modes may be too low.", "The forces are those of its calculated ferromagnetic order at 0 K.", "The dispersion's lines are in the reciprocal axes of the conventional cell, and run from Γ up to the wave that doubles the primitive cell. A point with * is interpolated, which is least sure for the lowest branches, and can make a real mode imaginary. Here the interpolation may well make the lowest modes too soft.", "The remaining notes are on the crystal's structure and ground state.", "The crystal's relaxation began in space group Ima2 with 18 atoms in the primitive cell, and ended within 0.03 Å of the higher symmetry of space group Imma.", "The crystal lies 76 meV per atom above another structure of this formula, one from our own calculations in space group Ama2.", "The crystal comes out as a metal with its U, which suits insulators: a U favours moments, and an order of charges or orbitals that would open a gap can be missed."]}, "run_times": {"this_property": ["r²SCAN+U single point, 178 runs (spin-polarised): from 24 s (18 atoms, 192 k-points) to 10 min (36 atoms, 256 k-points) on 16 vCPUs, summing to 9.8 h.", "phonopy, phonon spectrum and thermal properties from given force constants (18 atoms): 3 s on 4 vCPUs (AMD EPYC).", "phonopy, phonon density of states from given force constants (18 atoms): 1 s on 4 vCPUs (Intel Xeon).", "phonopy, phonon dispersion from given force constants (18 atoms): 1 s on 4 vCPUs (Intel Xeon).", "Together these used 156 vCPU-hours."]}}